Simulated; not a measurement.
{"formula": "Y3ONS2", "space_group": "C2/m", "property": "point defect", "of": {"defect": "Mn on Y's site", "site": ["Y", "4i", 0.3895, 0, 0.0555]}, "method": {"name": "DD-RSH-CAM supercell at one k-point, with the atoms held where r²SCAN left them after a search in PBEsol, and corrected for its size", "program": "VASP 6.6.1, with our DFT code for the band gap and the permittivities, and pydefect 0.10.1 for the correction", "known_error": "Only four levels of V to Ni in semiconductors were checked, which were 0.5 eV from measured ones on average and up to 1.2."}, "notes": ["VASP then ran DD-RSH-CAM on six of the defect's structures and on the perfect cell, with the atoms held. Those are the states that were stable in r²SCAN or might become so, with any other spin that lay lowest in PBEsol but that neither of the two could hold, and the hybrid hasn't tested any other charge. The valence-band top is the perfect cell's highest level, moved by r²SCAN's step from its k-point to the true top, and the gap of 3.8 eV is DD-RSH-CAM's by our DFT code. DD-RSH-CAM's share of exact exchange falls from 100% at short range to 18% at long range, which is the inverse of the crystal's electronic permittivity, and is half way between at 0.4 Å.", "Only the nearest neighbours are listed, so longer bonds may be left out.", "In our tests on nine oxides of Zn, Cd or main-group metals, DD-RSH-CAM's gap was always wider than the measured one, by 0.7 eV on average. So this gap may be too wide, and levels may lie nearer one edge or both than is given.", "The remaining notes are on the crystal's structure and ground state.", "The gap in r²SCAN is typically 20 to 30% too narrow, by our tests."], "caution": "Some of these results are doubtful; see the notes after them.", "values": {"host_band_gap_eV": 3.81, "stable_charges": [1, 0, -1], "transition_levels": [{"charges": "+1/0", "above_valence_band_eV": 0.47, "below_conduction_band_eV": 3.33}, {"charges": "0/-1", "above_valence_band_eV": 1.21, "below_conduction_band_eV": 2.59}]}, "structure": {"cell": {"a": 15.134, "b": 3.825, "c": 9.522, "beta": 99.54}, "sites": [["Y", "4i", 0.0524, 0, 0.2625], ["Y", "4i", 0.1967, 0, 0.672], ["Y", "4i", 0.3895, 0, 0.0555], ["O", "4i", 0.4599, 0, 0.8613], ["N", "4i", 0.0951, 0, 0.8055], ["S", "4i", 0.2152, 0, 0.1519], ["S", "4i", 0.3648, 0, 0.5302]], "relaxed_in": "r²SCAN", "starting_structure": "a calculated one, made by putting other elements into a structure from the Materials Project or the Crystallography Open Database and relaxing it with the learned potential PET-OMat"}, "ground_state": {"method": "r²SCAN", "program": "our DFT code", "energy_above_hull_meV_per_atom": 7, "magnetic_order": "none"}, "notes_on_the_results": {"notes": ["Charges from +4 to −2 were calculated, in a supercell of 56 atoms whose images lie 9.5 Å apart. There, at one mean-value k-point, away from Γ, VASP relaxed 44 defect structures with PBEsol, and then, with r²SCAN, the best at each charge that the defect held. A relaxation stops, often at its first step in the second functional, once it is predicted to gain under 4 meV more in the first or 8 meV in the second, and that gain is counted. One that runs out of steps may have up to 50 meV left. The size correction (after Kumagai and Oba) uses a static permittivity of 12.4 to 14.9 by axis. Of three sites it is on the one that is lowest at a charge of +4, by 0.24 and 1.94 eV in PBEsol. Its other charges were started only there, and on another site its levels may differ.", "As the Fermi level rises through the gap, the defect's charge goes from +1 to 0, then −1. (+1/0) lies 0.47 eV above the valence-band top and 3.33 eV below the conduction-band bottom. (0/−1) lies 1.21 eV above the valence-band top and 2.59 eV below the conduction-band bottom.", "Counting from the valence-band top, the study from r²SCAN's energies, in HSE06's gap of 3.2 eV, has (+2/+1) at 0.82 eV; (+1/0) at 1.06 eV; (0/−1) at 1.79 eV. That puts (+2/+1) 2.41 eV, (+1/0) 2.18 eV and (0/−1) 1.45 eV below HSE06's conduction-band bottom.", "At a charge of +1, with three unpaired electrons and 82% of the atoms' spin on one Mn, it has 2 N at 1.82 Å and 2 O at 1.85 to 2.28 Å, where Y had 2 O at 2.28 Å, 2 N at 2.32 Å and 3 S at 2.93 to 3.01 Å (of which 3 S are now 3.32 to 3.51 Å away), and lies 0.6 Å off the site. At a charge of 0, with four unpaired electrons and 92% of the atoms' spin on one Mn, it has 1 O at 1.95 Å, 2 N at 1.96 Å and 1 S at 2.65 Å, where Y had 2 O at 2.28 Å, 2 N at 2.32 Å and 3 S at 2.93 to 3.01 Å (of which 1 O is now 2.91 Å away and 2 S are now 3.57 Å away), and lies 0.7 Å off the site. At a charge of −1, with five unpaired electrons and 97% of the atoms' spin on one Mn, it has 2 O at 2.16 to 2.30 Å, 2 N at 2.16 Å and 1 S at 3.12 Å, where Y had 2 O at 2.28 Å, 2 N at 2.32 Å and 3 S at 2.93 to 3.01 Å (of which 2 S are now 3.30 Å away), and lies 0.3 Å off the site.", "At a charge of +3, DD-RSH-CAM leaves a force of 2.6 eV/Å, net of any in the perfect cell, on an atom of a localised state that misses being stable by 0.41 eV, so that state might gain up to some tenths of an eV by relaxing.", "At a charge of +4 at least one starting structure didn't settle, or rearranged the whole cell, and is left out. Where Mn has a partly filled d or f shell, its levels are less sure, since its structures and spins come from semilocal functionals, and a hybrid too can misplace such a shell."]}, "run_times": {"this_property": ["Our DFT code, r²SCAN DFPT permittivity and Born charges with their ground state (14 atoms, 60 k-points, further k-points of its own for the field's response): 26 s on 16 vCPUs (Intel Xeon).", "Our DFT code, RPA@r²SCAN dielectric matrix at one q-point with its ground state (14 atoms, 3 k-points, 1,134 empty bands, 150 eV screening cutoff): 13 s on 16 vCPUs (AMD EPYC).", "Our DFT code, DD-RSH-CAM single point (14 atoms, 36 k-points): 79 s on 16 vCPUs (AMD EPYC).", "Our DFT code, DD-RSH-CAM's screened stand-in single point with band energies (14 atoms, 36 k-points, bands at 3 k-points): 68 s on 16 vCPUs (AMD EPYC).", "Our DFT code, r²SCAN single point (14 atoms, 36 k-points): 8 s on 4 vCPUs (AMD EPYC).", "Our DFT code, HSE06 single point with band energies (14 atoms, 36 k-points, bands at 3 k-points): 80 s on 16 vCPUs (AMD EPYC).", "Our DFT code, r²SCAN single point with band energies (14 atoms, 81 k-points, bands at 4 k-points): 13 s on 4 vCPUs (AMD EPYC).", "Our DFT code, r²SCAN DFPT Γ-point phonons, permittivity and Born charges with their ground state (14 atoms, 60 k-points, further k-points of its own for the field's response): 60 s on 16 vCPUs (AMD EPYC).", "pydefect, finite-size charge corrections, 46 runs: 1 to 4 s each on 4 vCPUs, summing to 1.9 min.", "Its runs, timed or not, include those on the perfect crystal, and the semilocal search for the defect's structures."]}}